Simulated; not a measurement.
{"formula": "CaLa3Fe", "space_group": "Pm-3m", "property": "magnetic ground state among collinear orders", "method": {"name": "r²SCAN", "program": "dft", "known_error": "On metals of V to Ni other than oxides and halides in our tests, it told rightly whether a magnet has a net moment or is an antiferromagnet in 82 of 96, made strong magnets' net moments 14% too large on average, and gave moments to 13 of 22 that have no magnetic order. Its competing phases and elements may have used any of our builds. Put on one zero, their energies agreed within 0.13 meV per atom in nine of ten, but about one magnetic run in fifty ended in another state."}, "notes": ["The moments are spins alone, and a site's is that within a sphere whose radius is about 0.4 of its atom's shortest bond.", "r²SCAN puts the magnetic metals Cr, Fe and Co too low in energy beside many of their compounds, so one that has been made can seem unstable, most of all where that element is among its competing phases.", "Plain r²SCAN's moments in the antiferromagnetic metals that we tested were about right where the measured ones are large, but 1 to 2 μB too high where those are about 2 μB or less. Plain r²SCAN also gives moments, small or large, to many metals that have no magnetic order."], "caution": "Some of these results are doubtful; see the notes after them.", "values": {"magnetic_order": "antiferromagnetic", "kind_of_order_is_decided_in_this_method": true, "net_moment_μB_per_formula_unit": 0.0, "site_moments_μB": {"Fe": [1.48, -1.48]}, "list_of_orders": [{"order": "the ground state's order (spins opposed in all of the Fe–Fe pairs at 5.51 Å)", "energy_meV_per_magnetic_atom": -73}, {"order": "spins opposed in 2/3 of the Fe–Fe pairs at 5.51 Å (0.8 μB on Fe)", "energy_meV_per_magnetic_atom": -5.1}, {"order": "no moments", "energy_meV_per_magnetic_atom": 0}]}, "structure": {"cell": {"a": 5.58}, "sites": [["Ca", "1a", 0, 0, 0], ["La", "3c", 0, 0.5, 0.5], ["Fe", "1b", 0.5, 0.5, 0.5]], "relaxed_in": "r²SCAN", "starting_structure": "a calculated one from the Alexandria database"}, "ground_state": {"method": "r²SCAN", "program": "dft", "energy_above_hull_meV_per_atom": 162}, "notes_on_the_results": {"notes": ["By their coarse meshes of k-points, the list's energies can be several meV off.", "Spins are opposed in all of the Fe–Fe pairs at 5.58 Å and in none at 7.89 Å. The spins form alternating (111) layers, 3.2 Å apart.", "This is the lowest state found from 14 collinear starts. The list's distances and energies, per Fe, are from rougher runs with fewer k-points, on the structure relaxed from parallel spins. With the two compared states relaxed and with the full k-points, this state lies 97 meV per Fe below the state without moments."]}}